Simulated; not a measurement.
{"formula": "CrFeRu2", "space_group": "P4/mmm", "property": "Mössbauer parameters", "of": {"nucleus": "99Ru"}, "method": {"name": "r²SCAN", "program": "dft", "known_error": "In our tests its isomer shifts missed 11 measured ones by 0.06 mm/s on average, of a range of 1.9."}, "notes": ["The parameters are for atoms at rest. Velocities are for the γ ray of 89.4 keV. The coupling is eQVzz, for the excited level's tabulated quadrupole moment Q of +231 mb (Stone, IAEA, INDC(NDS)-0833, 2021).", "The hyperfine field rests on the calculated magnetic order, leaves out its orbital and dipolar parts, which can be as large, and isn't given as a value. In our tests on two oxides, with parallel spins, it was 0.9 and 2.9 times the measured one.", "The isomer shift is against Ru metal, from the density at the nucleus by a straight line that is fitted to the measured shifts of 11 sites. Four of those are complex ions, which we calculated in salts of our own choice. We haven't compared this nucleus's calculated couplings with measured ones.", "The gradients are those of the magnetic state, whose order, uneven filling of the orbitals or slight distortion can give a site a gradient or an asymmetry that the structure's symmetry forbids.", "The remaining notes are on the crystal's structure and ground state.", "r²SCAN puts the magnetic metals Cr, Fe and Co too low in energy beside many of their compounds, so one that has been made can seem unstable, most of all where that element is among its competing phases.", "r²SCAN can give a metal moments that are too large, or that the real one lacks, and can choose the wrong order."], "structure": {"cell": {"a": 3.783, "c": 3.64}, "sites": [["Cr", "1a", 0, 0, 0], ["Fe", "1c", 0.5, 0.5, 0], ["Ru", "2e", 0, 0.5, 0.5]], "relaxed_in": "r²SCAN", "starting_structure": "a calculated one from the Alexandria database"}, "values": {"sites": {"Ru": {"isomer_shift_mm_per_s": 0.06, "quadrupole_coupling_mm_per_s": -0.14, "Vzz_1e21_V_per_m2": -1.78, "asymmetry": 0.48, "Vzz_axis": "at right angles to c", "contact_hyperfine_field_T": null}}}, "ground_state": {"method": "r²SCAN", "program": "dft", "energy_above_hull_meV_per_atom": 99, "magnetic_order": "ferrimagnetic"}, "notes_on_the_results": {"notes": ["At Ru the calculation gives a contact hyperfine field of −5.7 T, counted as positive along the crystal's net spin moment.", "By Löwdin's projections, Ru's d orbitals hold 7.36 electrons, and dxy + dx²−y² − (dxz + dyz)/2 − dz² is +0.05, with z along the axis of Vzz. These counts move charge from anions to cations, so they compare only between sites with like neighbours, and to about 0.03 electron. A positive imbalance makes Vzz more positive, but uneven p orbitals, which aren't counted, often outweigh it."]}, "run_times": {"this_property": ["r²SCAN single point with electric field gradients, 2 runs (4 atoms, spin-polarised): 69 s (7,200 k-points) and 2.0 min (18,522 k-points) on 16 vCPUs (Intel Xeon).", "r²SCAN single point (4 atoms, 3,888 k-points, spin-polarised): 94 s on 4 vCPUs (Intel Xeon).", "Together these used 57 vCPU-minutes."]}}